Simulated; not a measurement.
{"subject": "A step of wet etching: the Si–Ge bond of SiH(GeH₃)F–GeH₃, attacked in water by water, with 3 further water molecules", "context": "The cluster is a free molecule that stands for one site of SiGe, with no lattice to hold it. The etchant is met in rinses and every aqueous bath. Clusters and etchants are crossed systematically, so this needn't be a workable etch, and one step's rate isn't a film's etch rate.", "cluster_smiles": "F[SiH:1]([GeH3])[GeH3:2]", "etchant_smiles": "[OH2:3]", "numbered_atoms": "1 is the centre, 2 leaves it, and 3 or an atom like it attacks. Protons on N, O, S and halogens are free to move, so the names are of the starting forms.", "total_charge": 0, "method": {"search": "A learned potential (OrbMol-v2), with a correction for the solvent that we fitted to DFT, searched at random for the complexes, intermediates and saddles, with protons passing directly or by way of the other molecules. It kept only paths on which the named etchant breaks the named bond, though a water may bind the centre too, and which leave the cluster's other bonds whole. So an attack by another of the molecules, on another bond or on a capping group may be faster. Most of that search ran on a quicker network that we taught to copy the potential, which then refined the lowest. All structures are closed shells, so no path by way of radicals, or of the solid's own electrons and holes, was searched.", "structures_and_vibrations": "B3LYP-D4 in PySCF, in a C-PCM continuum of water with SMD's radii (but at least 2 Å for metals), then converged the lowest candidates, followed each saddle downhill to both its ends by relaxations in short steps, and gave the vibrations, by differences of its forces. Its basis is def2-SVP on H to F, and def2-TZVP on heavier atoms without the main groups' f functions, with diffuse functions on N, chalcogens and halogens. Every structure, vibration and energy here is from DFT or beyond. ", "energies": "Final energies are single points by PySCF, in the def2-TZVPD basis with density fitting, in SMD's continuum of water at 25 °C, with SMD18's radii for Br and I and at least 2 Å for each metal. Elements past Kr have def2's scalar-relativistic core potentials, and there is no other relativity, no spin–orbit coupling and no counterpoise correction. The second continuum is C-PCM, with 1.2 times the van der Waals radii (1.32 Å for H, and at least 2.4 Å for metals) and no surface tensions. The values in a vacuum are on the same structures. There most ions with two or more negative charges don't bind their last electrons, which only the basis holds in. CCSD(T) is a composite estimate of its basis limit in a vacuum, with ωB97M-V's solvation energy added: Hartree–Fock in quadruple zeta, MP2's correlation extrapolated from triple and quadruple zeta (both by PySCF), and Psi4's DLPNO-CCSD(T) less its local MP2 in triple zeta, with its normal cut-offs, but for a tight one on pairs and looser ones on triples. The bases are jun-cc-pV(n+d)Z for H, B to F and Al to Cl, cc-pwCVnZ for the d block, and aug-cc-pwCVnZ less its highest diffuse shell for the heavier p block, with core potentials from Cu on. The d block's outer cores and the heavier p block's d shells are correlated, and other cores are frozen. On 14 small reactions of ours, the local approximation was 0.014 eV (0.6% of their mean size) from canonical CCSD(T) on average, and at most 0.04 eV (3%), and bound every complex a little too weakly.", "charges_and_bond_orders": "Charges, Wiberg's bond orders (both in intrinsic atomic orbitals) and frontier levels are ωB97M-V's in SMD. Atoms are numbered by their lines in that point's own structure, and angles are in degrees.", "free_energies": "A free energy adds to each method's energy the zero-point and thermal terms of a rigid rotor and harmonic oscillator, with Grimme's free-rotor entropy for soft modes, at 1 mol/L. Each state is the lowest arrangement that was found for it, with no symmetry number or entropy of conformers, so values are for one bond. Changes of conformer and of hydrogen bonds, the moves of protons away from an intermediate's centre or within the reactants' and products' complexes, and a metal's uptake of water are all taken to be fast.", "barriers_and_rates": "The barrier is the largest rise in free energy along the path, from the separate reactants, their complex, or any intermediate that is reached before that rise's top. B3LYP-D4, with estimated thermal terms, judges which minima off the path are so reached. But where such a minimum seemed deep enough to raise the barrier, and its way in lay within about 30 kJ/mol of that top, ωB97M-V at 25 °C settles it for all methods. Every method's barrier is along the path that is lowest by ωB97M-V, which needn't be its own lowest. Rates are Eyring's, with no tunnelling or recrossing. The continuum is that of pure water at 25 °C at every temperature, which is a rough stand-in for a hot or concentrated bath, and its own entropy is counted in the energy. Bringing molecules together costs a gas's entropy here, so a barrier from the separate reactants probably grows too fast with temperature, by roughly 15 kJ/mol in 100 K, and these rates give no reliable activation energy."}, "known_errors": "These calculations missed their check against measurements, in every method. On 31 measured rates of molecules in water, ωB97M-V's barriers are 13 kJ/mol (17%) off on average, which is over a hundredfold in rate. It orders 49 of 53 clearly different pairs of molecules' rates rightly, but its differences are about as far off as the measured ones are large. Against 19 etch rates of Si, Ge and their compounds, each taken as one site's barrier, it's 27 kJ/mol (30%) off, and orders only 16 of 21 clear pairs rightly, so it doesn't predict selectivities. Its 22 activation energies are 30 kJ/mol (51%) too low on average. No molecule tested an oxidation, fluoride's attack on Si, or any bond of Si or Ge but Si–O, and nothing tested HfO₂, ZrO₂, a low-k film or any III–V compound but AlN. For bonds of Ge, ωB97M-V rightly makes SiGe slower than Si in TMAH, but with a barrier 40 kJ/mol (46%) too high. That of Ge in H₂O₂ is 57 (83%) too high, which wrongly makes it slower than Si there, though it really etches far faster. In our own tests, three new searches in place of the one, with an earlier and less thorough way of following them up, moved 102 barriers by 4 kJ/mol (6%) on average, 13 of them by over 10, and by at most 26. Converging and vibrating the structures again in a triple-zeta basis on every atom moved 21 smaller cases' barriers by 1.2 kJ/mol (1.4%) on average, and by at most 4. The forces leave out the grid's response. Adding it, on a finer grid, moved 34 structures' free energies by 0.3 kJ/mol on average (0.4% of a typical barrier), and by at most 3.", "separate_reactants": {"about": "The zero of every level is the cluster alone at 1 mol/L, and the etchant together with its waters at 13.8 mol/L, which is pure water's 55.3 shared among such clusters, each in the continuum.", "cluster": {"centre": "Si2", "centre's_charge": 0.81, "centre's_neighbours": [{"atoms": "Si2–Ge4", "group": "GeH₃, which leaves", "length_ang": 2.393, "bond_order": 0.97, "charge": 0.21}, {"atoms": "Si2–F1", "group": "F", "length_ang": 1.648, "bond_order": 0.59, "charge": -0.6, "hydrogen_bonds_accepted": 0, "angle_from_the_leaving_atom": 108}, {"atoms": "Si2–Ge3", "group": "GeH₃", "length_ang": 2.392, "bond_order": 0.97, "charge": 0.21, "angle_from_the_leaving_atom": 114}, {"atoms": "Si2–H5", "group": "H", "length_ang": 1.486, "bond_order": 0.92, "charge": -0.15, "angle_from_the_leaving_atom": 111}], "highest_filled_eV": -9.451, "lowest_empty_eV": 0.925}, "etchant_with_its_waters": {"molecules": "4 H₂O", "highest_filled_eV": -11.552}}, "mechanism": "associative: the centre takes a new group, and the bond breaks afterwards", "lowest_path_found": [{"point": "the reactants' complex", "molecules": "Ge₂SiH₇F + 4 H₂O", "free_energy_at_25_C_kJ_per_mol": {"ωB97M-V": 20.9, "PBE0-D3(BJ)": 23.7, "r²SCAN-D4": 22.7, "LC-ωPBE-D3(BJ)": 22.1, "ωB97M-V in C-PCM": 24.6}, "energy_without_thermal_terms_by_ωB97M-V_kJ_per_mol": -28.8, "centre": "Si2", "centre's_charge": 0.8, "centre's_neighbours": [{"atoms": "Si2–Ge4", "group": "GeH₃, which leaves", "length_ang": 2.393, "bond_order": 0.97, "charge": 0.21}, {"atoms": "Si2–F1", "group": "F", "length_ang": 1.668, "bond_order": 0.55, "charge": -0.62, "hydrogen_bonds_accepted": 0, "angle_from_the_leaving_atom": 104}, {"atoms": "Si2–Ge3", "group": "GeH₃", "length_ang": 2.394, "bond_order": 0.97, "charge": 0.2, "angle_from_the_leaving_atom": 116}, {"atoms": "Si2–H9", "group": "H", "length_ang": 1.48, "bond_order": 0.92, "charge": -0.15, "angle_from_the_leaving_atom": 115}]}, {"point": "saddle 1", "what": "Between the two ends of its descents, Si2–O8 forms, H20 moves from O7 to O6 and H22 moves from O8 to O7.", "unstable_mode_per_cm": "400i", "that_mode_mostly_changes": ["O7–H20", "O6–H20"], "free_energy_at_25_C_kJ_per_mol": {"ωB97M-V": 67.2, "PBE0-D3(BJ)": 61.7, "r²SCAN-D4": 54.3, "LC-ωPBE-D3(BJ)": 63.2, "ωB97M-V in C-PCM": 72.8}, "energy_without_thermal_terms_by_ωB97M-V_kJ_per_mol": 20.5, "note": "By ωB97M-V, with the thermal terms, it lies under a neighbouring minimum, and so is no barrier from that side.", "centre": "Si2", "centre's_charge": 0.86, "centre's_neighbours": [{"atoms": "Si2–Ge4", "group": "GeH₃, which leaves", "length_ang": 2.402, "bond_order": 0.93, "charge": 0.15}, {"atoms": "Si2–F1", "group": "F", "length_ang": 1.785, "bond_order": 0.41, "charge": -0.69, "hydrogen_bonds_accepted": 0, "angle_from_the_leaving_atom": 92}, {"atoms": "Si2–Ge3", "group": "GeH₃", "length_ang": 2.402, "bond_order": 0.93, "charge": 0.16, "angle_from_the_leaving_atom": 118}, {"atoms": "Si2–O8", "group": "OH", "length_ang": 1.886, "bond_order": 0.44, "charge": -0.85, "hydrogen_bonds_accepted": 2, "angle_from_the_leaving_atom": 90}, {"atoms": "Si2–H9", "group": "H", "length_ang": 1.49, "bond_order": 0.9, "charge": -0.18, "angle_from_the_leaving_atom": 120}], "other_changing_bonds": [{"atoms": "O6–H20", "length_ang": 1.154, "bond_order": 0.47}, {"atoms": "O7–H20", "length_ang": 1.275, "bond_order": 0.36}, {"atoms": "O7–H22", "length_ang": 1.025, "bond_order": 0.66}, {"atoms": "O8–H22", "length_ang": 1.559, "bond_order": 0.18}]}, {"point": "intermediate 1", "what": "an adduct", "molecules": "Ge₂SiH₈OF⁻ + H₃O⁺ + 2 H₂O", "free_energy_at_25_C_kJ_per_mol": {"ωB97M-V": 69.5, "PBE0-D3(BJ)": 64.9, "r²SCAN-D4": 57.8, "LC-ωPBE-D3(BJ)": 66.3, "ωB97M-V in C-PCM": 75.5}, "energy_without_thermal_terms_by_ωB97M-V_kJ_per_mol": 19.7, "centre": "Si2", "centre's_charge": 0.86, "centre's_neighbours": [{"atoms": "Si2–Ge4", "group": "GeH₃, which leaves", "length_ang": 2.403, "bond_order": 0.93, "charge": 0.15}, {"atoms": "Si2–F1", "group": "F", "length_ang": 1.788, "bond_order": 0.4, "charge": -0.69, "hydrogen_bonds_accepted": 0, "angle_from_the_leaving_atom": 92}, {"atoms": "Si2–Ge3", "group": "GeH₃", "length_ang": 2.402, "bond_order": 0.93, "charge": 0.16, "angle_from_the_leaving_atom": 118}, {"atoms": "Si2–O8", "group": "OH", "length_ang": 1.877, "bond_order": 0.45, "charge": -0.85, "hydrogen_bonds_accepted": 2, "angle_from_the_leaving_atom": 90}, {"atoms": "Si2–H9", "group": "H", "length_ang": 1.49, "bond_order": 0.9, "charge": -0.18, "angle_from_the_leaving_atom": 120}]}, {"point": "saddle 2", "what": "Between the two ends of its descents, Si2–Ge4 breaks.", "unstable_mode_per_cm": "62i", "that_mode_mostly_changes": ["Si2–Ge4"], "free_energy_at_25_C_kJ_per_mol": {"ωB97M-V": 72.0, "PBE0-D3(BJ)": 72.9, "r²SCAN-D4": 68.7, "LC-ωPBE-D3(BJ)": 88.6, "ωB97M-V in C-PCM": 87.0}, "energy_without_thermal_terms_by_ωB97M-V_kJ_per_mol": 29.7, "centre": "Si2", "centre's_charge": 1.27, "centre's_neighbours": [{"atoms": "Si2–Ge4", "group": "GeH₃, which leaves", "length_ang": 3.473, "bond_order": 0.14, "charge": -0.37}, {"atoms": "Si2–F1", "group": "F", "length_ang": 1.64, "bond_order": 0.59, "charge": -0.6, "hydrogen_bonds_accepted": 0, "angle_from_the_leaving_atom": 172}, {"atoms": "Si2–Ge3", "group": "GeH₃", "length_ang": 2.388, "bond_order": 0.93, "charge": 0.16, "angle_from_the_leaving_atom": 77}, {"atoms": "Si2–O7", "group": "OH", "length_ang": 1.676, "bond_order": 0.69, "charge": -0.87, "hydrogen_bonds_accepted": 1, "angle_from_the_leaving_atom": 73}, {"atoms": "Si2–H9", "group": "H", "length_ang": 1.477, "bond_order": 0.88, "charge": -0.17, "angle_from_the_leaving_atom": 81}], "other_imaginary_modes_counted_as_real_per_cm": ["37i"]}, {"point": "intermediate 2", "what": "an intermediate with the bond broken and a new group on the centre", "molecules": "GeSiH₅OF + GeH₃⁻ + H₃O⁺ + 2 H₂O", "free_energy_at_25_C_kJ_per_mol": {"ωB97M-V": 67.4, "PBE0-D3(BJ)": 65.3, "r²SCAN-D4": 58.3, "LC-ωPBE-D3(BJ)": 84.2, "ωB97M-V in C-PCM": 82.6}, "energy_without_thermal_terms_by_ωB97M-V_kJ_per_mol": 21.7, "centre": "Si2", "centre's_charge": 1.31, "centre's_neighbours": [{"atoms": "Si2–Ge4", "group": "GeH₃, which leaves", "length_ang": 4.313, "bond_order": 0, "charge": -0.33}, {"atoms": "Si2–F1", "group": "F", "length_ang": 1.633, "bond_order": 0.6, "charge": -0.59, "hydrogen_bonds_accepted": 0, "angle_from_the_leaving_atom": 101}, {"atoms": "Si2–Ge3", "group": "GeH₃", "length_ang": 2.389, "bond_order": 0.93, "charge": 0.16, "angle_from_the_leaving_atom": 79}, {"atoms": "Si2–O7", "group": "OH", "length_ang": 1.647, "bond_order": 0.77, "charge": -0.88, "hydrogen_bonds_accepted": 1, "angle_from_the_leaving_atom": 40}, {"atoms": "Si2–H9", "group": "H", "length_ang": 1.478, "bond_order": 0.89, "charge": -0.17, "angle_from_the_leaving_atom": 143}]}, {"point": "saddle 3", "what": "Between the two ends of its descents, H18 moves from O6 to Ge4.", "unstable_mode_per_cm": "703i", "that_mode_mostly_changes": ["O6–H18", "Ge4–H18"], "free_energy_at_25_C_kJ_per_mol": {"ωB97M-V": 59.1, "PBE0-D3(BJ)": 58.3, "r²SCAN-D4": 47.7, "LC-ωPBE-D3(BJ)": 72.5, "ωB97M-V in C-PCM": 63.6}, "energy_without_thermal_terms_by_ωB97M-V_kJ_per_mol": 25.7, "note": "By ωB97M-V, with the thermal terms, it lies under a neighbouring minimum, and so is no barrier from that side.", "centre": "Si2", "centre's_charge": 1.3, "centre's_neighbours": [{"atoms": "Si2–Ge4", "group": "GeH₃, which leaves", "length_ang": 4.506, "bond_order": 0, "charge": -0.18}, {"atoms": "Si2–F1", "group": "F", "length_ang": 1.643, "bond_order": 0.59, "charge": -0.58, "hydrogen_bonds_accepted": 1, "angle_from_the_leaving_atom": 95}, {"atoms": "Si2–Ge3", "group": "GeH₃", "length_ang": 2.387, "bond_order": 0.94, "charge": 0.18, "angle_from_the_leaving_atom": 72}, {"atoms": "Si2–O8", "group": "OH", "length_ang": 1.648, "bond_order": 0.78, "charge": -0.87, "hydrogen_bonds_accepted": 1, "angle_from_the_leaving_atom": 49}, {"atoms": "Si2–H9", "group": "H", "length_ang": 1.477, "bond_order": 0.89, "charge": -0.17, "angle_from_the_leaving_atom": 153}], "other_changing_bonds": [{"atoms": "Ge4–H18", "length_ang": 1.941, "bond_order": 0.45}, {"atoms": "O6–H18", "length_ang": 1.165, "bond_order": 0.47}]}, {"point": "the products' complex", "molecules": "GeSiH₅OF + GeH₄ + 3 H₂O", "free_energy_at_25_C_kJ_per_mol": {"ωB97M-V": -73.0, "PBE0-D3(BJ)": -58.3, "r²SCAN-D4": -69.5, "LC-ωPBE-D3(BJ)": -68.1, "ωB97M-V in C-PCM": -69.1}, "energy_without_thermal_terms_by_ωB97M-V_kJ_per_mol": -108.9, "centre": "Si2", "centre's_charge": 1.31, "centre's_neighbours": [{"atoms": "Si2–Ge4", "group": "GeH₄, which leaves", "length_ang": 4.247, "bond_order": 0, "charge": 0.38}, {"atoms": "Si2–F1", "group": "F", "length_ang": 1.637, "bond_order": 0.6, "charge": -0.6, "hydrogen_bonds_accepted": 0}, {"atoms": "Si2–Ge3", "group": "GeH₃", "length_ang": 2.393, "bond_order": 0.93, "charge": 0.16}, {"atoms": "Si2–O5", "group": "OH", "length_ang": 1.634, "bond_order": 0.8, "charge": -0.9, "hydrogen_bonds_accepted": 1}, {"atoms": "Si2–H9", "group": "H", "length_ang": 1.478, "bond_order": 0.89, "charge": -0.18}]}], "barrier": {"at_25_C_kJ_per_mol": {"ωB97M-V": 72.0, "PBE0-D3(BJ)": 72.9, "r²SCAN-D4": 68.7, "LC-ωPBE-D3(BJ)": 88.6, "ωB97M-V in C-PCM": 87.0}, "range_over_the_methods_kJ_per_mol": 19.9, "that_range_as_percent_of_ωB97M-V's_barrier": 28, "by_ωB97M-V_it_runs": "from the separate reactants to saddle 2", "its_parts_by_ωB97M-V_kJ_per_mol": {"energy_in_a_vacuum": 95.2, "the_continuum": -65.5, "zero_point_energy": 0.2, "thermal_enthalpy": 0.2, "minus_T_times_entropy": 42.0}, "the_same_rise_by_the_structures'_B3LYP-D4_kJ_per_mol": 84.8}, "rates": [{"celsius": 25, "barrier_by_ωB97M-V_kJ_per_mol": 72.0, "log10_of_the_rate_per_second_in_pure_water": {"ωB97M-V": 0.2, "PBE0-D3(BJ)": 0.0, "r²SCAN-D4": 0.8, "LC-ωPBE-D3(BJ)": -2.7, "ωB97M-V in C-PCM": -2.4}}, {"celsius": 80, "barrier_by_ωB97M-V_kJ_per_mol": 80.7, "log10_of_the_rate_per_second_in_pure_water": {"ωB97M-V": 0.9, "PBE0-D3(BJ)": 0.8, "r²SCAN-D4": 1.4, "LC-ωPBE-D3(BJ)": -1.5, "ωB97M-V in C-PCM": -1.3}}, {"celsius": 160, "barrier_by_ωB97M-V_kJ_per_mol": 93.6, "log10_of_the_rate_per_second_in_pure_water": {"ωB97M-V": 1.7, "PBE0-D3(BJ)": 1.6, "r²SCAN-D4": 2.1, "LC-ωPBE-D3(BJ)": -0.3, "ωB97M-V in C-PCM": -0.1}}], "net_reaction": {"about": "That bond's reaction with the neutral reagent, between separate molecules in the continuum with no explicit water, each at 1 mol/L but for water, which is pure. Against eight measured equilibria, ωB97M-V's net reactions are 28 kJ/mol (109%) too favourable for the four in which HF replaces a borate's OH, and 6 (47%) off on average for the rest.", "smiles": "F[SiH]([GeH3])[GeH3] + O >> O[SiH](F)[GeH3] + [GeH4]", "free_energy_at_25_C_kJ_per_mol": {"ωB97M-V": -97.0, "PBE0-D3(BJ)": -80.4, "r²SCAN-D4": -93.3, "LC-ωPBE-D3(BJ)": -88.2, "CCSD(T)": -92.5, "ωB97M-V in C-PCM": -101.8}, "energy_without_thermal_terms_by_ωB97M-V_kJ_per_mol": -81.1}, "other_saddles_or_held_points": {"about": "These are the structures' own B3LYP-D4 energies, with no thermal terms, above the reactants' complex. None is on the paths above.", "list": [{"between": ["intermediate 2", "an adduct"], "is_a_saddle": true, "energy_kJ_per_mol": 69.7, "changing_bonds_ang": ["Si–Ge 3.20", "O–H 1.02", "O–H 1.56"]}, {"between": ["the products' complex", "an adduct"], "is_a_saddle": true, "energy_kJ_per_mol": 72.1, "changing_bonds_ang": ["Si–Ge 3.47", "Ge–H 3.27", "O–H 1.57", "O–H 1.02"]}, {"between": ["the reactants' complex", "intermediate 2"], "is_a_saddle": true, "energy_kJ_per_mol": 82.9, "changing_bonds_ang": ["Si–Ge 3.01", "O–H 1.06", "O–H 1.43"]}]}, "starts_in_the_search": 9063, "series": ["Si(GeH₃)–GeH₃, with H or F on the centre, in which what changes is the number of F groups on the centre", "SiH(GeH₃)F–GeH₃ with each etchant"], "structures_ang": {"the separate cluster": ["F -0.341 1.748 -1.459", "Si 0.264 0.346 -0.837", "Ge -1.561 -1.177 -0.564", "Ge 1.387 0.869 1.210", "H 1.224 -0.150 -1.858", "H -1.018 -2.527 -0.054", "H -2.564 -0.625 0.467", "H -2.293 -1.404 -1.901", "H 2.007 -0.420 1.783", "H 0.388 1.438 2.236", "H 2.507 1.903 0.978"], "the reactants' complex": ["F -1.471 3.624 0.293", "Si -1.259 1.991 0.030", "Ge 1.065 1.813 -0.516", "Ge -1.915 0.980 2.098", "O 0.595 -1.326 -2.509", "O 0.412 -2.073 1.315", "O 2.295 -2.443 -0.657", "O -1.093 -0.657 -0.489", "H -2.184 1.742 -1.098", "H 1.720 0.610 0.186", "H 1.793 3.095 -0.055", "H 1.287 1.667 -2.037", "H -2.510 2.043 3.049", "H -2.973 -0.122 1.885", "H -0.696 0.348 2.799", "H 0.986 -0.500 -2.833", "H -0.559 -0.879 -1.298", "H 0.634 -1.469 2.040", "H 1.709 -2.306 0.129", "H 3.073 -1.889 -0.489", "H 1.283 -1.714 -1.910", "H -0.203 -1.555 0.740", "H -1.989 -0.979 -0.670"], "saddle 1": ["F 1.268 0.563 -3.259", "Si 1.073 -0.055 -1.596", "Ge -1.263 0.484 -1.749", "Ge 2.555 1.614 -0.710", "O -0.163 0.817 2.083", "O -2.109 -0.826 2.357", "O -1.173 -2.303 0.680", "O 0.810 -0.750 0.137", "H 1.612 -1.372 -2.037", "H -2.056 0.459 -0.421", "H -2.013 -0.471 -2.715", "H -1.457 1.903 -2.343", "H 1.761 2.705 0.056", "H 3.408 2.368 -1.762", "H 3.550 1.032 0.329", "H 0.260 0.306 1.334", "H -0.393 1.681 1.708", "H -2.952 -0.456 2.043", "H -1.411 -0.072 2.312", "H -1.724 -1.580 1.573", "H -0.853 -3.132 1.069", "H -0.345 -1.757 0.418", "H 1.615 -1.158 0.494"], "intermediate 1": ["F 1.270 0.566 -3.251", "Si 1.082 -0.050 -1.583", "Ge -1.257 0.472 -1.747", "Ge 2.552 1.637 -0.708", "O -0.172 0.766 2.061", "O -2.102 -0.768 2.363", "O -1.200 -2.364 0.664", "O 0.824 -0.740 0.144", "H 1.636 -1.361 -2.024", "H -2.068 0.413 -0.431", "H -1.986 -0.467 -2.744", "H -1.457 1.902 -2.314", "H 1.756 2.702 0.093", "H 3.368 2.424 -1.766", "H 3.581 1.060 0.300", "H 0.267 0.257 1.307", "H -0.403 1.634 1.693", "H -2.933 -0.378 2.040", "H -1.334 -0.027 2.278", "H -1.802 -1.507 1.667", "H -0.868 -3.192 1.046", "H -0.386 -1.825 0.415", "H 1.628 -1.153 0.498"], "saddle 2": ["F -0.967 -0.245 -3.061", "Si -1.453 -0.401 -1.502", "Ge 0.036 -1.994 -0.529", "Ge -2.274 -0.291 1.871", "O 1.205 1.902 -0.388", "O 2.779 0.437 -1.795", "O -1.258 1.184 -0.995", "O 1.240 1.221 2.070", "H -2.877 -0.781 -1.591", "H -0.736 -3.271 -0.146", "H 1.127 -2.374 -1.560", "H 0.737 -1.436 0.720", "H -2.368 -1.805 2.365", "H -3.416 0.254 2.846", "H -1.069 0.080 2.871", "H 1.254 1.609 0.603", "H 0.266 1.694 -0.688", "H 2.859 0.781 -2.700", "H 2.446 -0.470 -1.900", "H 1.834 1.308 -0.941", "H -1.651 1.260 -0.095", "H 0.381 0.803 2.297", "H 1.904 0.535 2.249"], "intermediate 2": ["F 0.185 -2.354 3.106", "Si -0.748 -1.425 2.140", "Ge -0.657 0.816 2.963", "Ge 2.215 0.315 -0.467", "O -1.101 1.868 -0.892", "O 0.327 -0.870 -3.392", "O -0.183 -1.572 0.600", "O -1.405 -0.587 -1.531", "H -2.088 -2.049 2.156", "H 0.751 1.409 2.781", "H -1.032 0.849 4.458", "H -1.669 1.681 2.186", "H 1.621 1.803 -0.599", "H 2.480 0.165 -2.046", "H 3.696 0.792 -0.127", "H -1.488 2.034 -0.016", "H -0.132 1.933 -0.751", "H 0.495 -1.796 -3.631", "H 1.160 -0.556 -2.980", "H 0.671 -1.059 0.356", "H -1.032 -1.069 -0.731", "H -1.335 0.415 -1.285", "H -0.733 -0.742 -2.299"], "saddle 3": ["F 1.390 1.243 1.268", "Si 0.361 2.114 0.328", "Ge -1.785 2.046 1.373", "Ge -1.834 -1.469 -1.300", "O 2.343 -0.508 -1.789", "O 1.012 -2.294 -0.376", "O 1.085 -1.461 2.128", "O 0.368 1.420 -1.167", "H 1.023 3.428 0.201", "H -2.833 2.693 0.452", "H -2.169 0.582 1.645", "H -1.729 2.818 2.705", "H -3.098 -1.479 -0.356", "H -2.498 -2.042 -2.613", "H -1.896 0.074 -1.700", "H 1.070 -2.015 0.592", "H 1.767 0.272 -1.639", "H -0.076 -2.042 -0.708", "H 1.588 -1.646 -0.895", "H 1.260 -0.508 2.034", "H 1.824 -1.805 2.654", "H 3.210 -0.256 -1.434", "H -0.385 0.836 -1.404"], "the products' complex": ["F -1.067 -3.584 0.982", "Si -0.645 -2.315 0.039", "Ge 1.711 -2.480 -0.346", "Ge 0.660 1.148 -2.047", "O -1.066 -0.942 0.818", "O -2.418 1.354 0.048", "O -0.493 2.805 1.384", "O 0.613 0.468 2.251", "H -1.510 -2.436 -1.154", "H 2.150 -3.957 -0.361", "H 2.477 -1.744 0.771", "H 2.080 -1.842 -1.698", "H -0.371 0.029 -2.276", "H -0.043 2.514 -2.124", "H 1.308 0.974 -0.666", "H 0.298 1.372 1.988", "H -2.009 0.475 0.220", "H 1.743 1.067 -3.138", "H -2.363 1.472 -0.913", "H -0.925 3.319 2.083", "H -1.231 2.377 0.883", "H 1.496 0.380 1.860", "H -0.395 -0.456 1.396"]}, "run_times": ["search by a learned potential (OrbMol-v2) plus a model of solvation, 3 runs (11 to 23 atoms): 18 to 902 s each on 16 vCPUs (AMD EPYC).", "convergence of saddles, with the descents to their ends, by B3LYP-D4 in C-PCM water, in PySCF, 9 runs (23 atoms): 337 to 1,570 s each on 8 vCPUs (AMD EPYC, Intel Xeon).", "relaxation of the lowest candidates by B3LYP-D4 in C-PCM water, in PySCF, 5 runs (23 atoms): 37 to 381 s each on 8 vCPUs (AMD EPYC, Intel Xeon).", "vibrations by B3LYP-D4 in C-PCM water, in PySCF, 7 runs (23 atoms): 532 to 722 s each on 16 vCPUs (AMD EPYC).", "def2-TZVPD single points in PySCF, in four functionals in SMD water, and in ωB97M-V also in C-PCM and a vacuum, 18 runs (3 to 23 atoms): 18 to 930 s each on 4 vCPUs (AMD EPYC, Intel Xeon).", "relaxation of the lowest candidates by B3LYP-D4 in C-PCM water, in PySCF, 5 runs (3 to 12 atoms): 17 to 133 s each on 4 vCPUs (AMD EPYC).", "vibrations by B3LYP-D4 in C-PCM water, in PySCF, 5 runs (3 to 12 atoms): 7 to 245 s each on 4 vCPUs (AMD EPYC, Intel Xeon).", "search by a learned potential (OrbMol-v2) plus a model of solvation, 3 runs (3 to 9 atoms): 10 to 191 s each on 4 vCPUs (AMD EPYC)."]}